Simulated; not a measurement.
{"material": "V₃B₂ on β-Ga₂O₃(100)", "family": "contacts to zinc oxide and gallium oxide", "design": {"semiconductor": "beta-Ga2O3", "face": "(100)", "contact": "V3B2"}, "name": "V₃B₂ on β-Ga₂O₃(100)", "semiconductor": "beta-Ga2O3", "semiconductor_face": "(100)", "contact": "V3B2", "contact_structure": "relaxed from COD 1510850", "contact_space_group": "P4/mbm", "spin": "none, so any magnetic order is left out", "terminating_element": null, "segregated_element": null, "method": "Periodic cells of alternating semiconductor and contact, each with two interfaces and its own orientation of the contact, which takes the strain. The learned potential PET-MAD chose each cell's endings and arrangement. The DFT code then relaxed all but the semiconductor's middle in r²SCAN (PAW, 480 eV). A barrier joins r²SCAN's Fermi level to the bulk's HSE06 band edges through the electrostatic potential in that middle. It and the interface energy are means of the cell's two interfaces. The interface energy is against the bulk semiconductor and the strained contact, whose strain energy is the learned potential's, at the chemical potentials given, which are in the middle of any range that is left free, and against the pure element for any added atoms. That with no reservoir has each cell at the potentials that favour it least, of those that the two crystals allow. A relaxation has settled once its forces are under 0.12 eV/Å and the next step promises under 0.03 eV, or once they are under 0.35 eV/Å and two steps have gained under 0.03 eV.", "check_against_measurements": {"summary": "This method failed its comparison with measurements on such contacts. Against published electron barriers of 28 contacts on ZnO and β-Ga₂O₃, it was 0.57 eV off (root mean square), and 0.28 eV too low on average. The difference between two contacts was 0.75 eV off, which is worse than the 0.25 eV of predicting none, as it makes barriers vary with the metal far more than measured ones do. Compounds and interface energies are unchecked. That comparison came before the search was made to favour stoichiometric faces, and a rerun of most of its cases was still worse than predicting none. The calculated gaps of ZnO and β-Ga₂O₃ are only 2.50 and 4.19 eV, against a measured 3.35 (as quoted in Allen's thesis, University of Canterbury, 2008) and 4.88 (as quoted by Mock et al., Physical Review B 96, 245205, 2017), so hole barriers are probably too low. So these values are this method's, and aren't known to be a real contact's.", "properties": {}}, "notes": ["every interface is clean and at 0 K; the search lets the outer 3 to 4 Å of each crystal mix, which for a reactive metal can take up most or all of the contact, as that may be only 11 Å thick", "the search is short and can miss the lowest arrangement, and the barriers have no image lowering or band bending", "the k-mesh is shifted to leave out the zone's centre, so states at a band's very edge aren't sampled; a negative barrier means that the Fermi level lies in the band, and its size is rough", "in choosing the cells, any more or less O than a stoichiometric face has was priced at whichever end of the semiconductor's range of chemical potentials favours it least"], "caution": "Some of these results are doubtful; see the notes after them.", "electron_barrier_eV": 0.14, "hole_barrier_eV": 4.04, "hse06_band_gap_eV": 4.19, "interface_energy_J_per_m2": 0.18, "interface_energy_with_no_reservoir_J_per_m2": 2.4, "values_are": "means over the cells", "cells_without_a_result": 0, "barrier_standard_error_eV": 0.25, "barrier_standard_error_is": "from the difference between a cell's two interfaces", "chemical_potentials_against_the_elements_eV": {"Ga": -2.61, "O": -1.74, "V": -0.66, "B": -0.99}, "cells": [{"contact_face": "(100)", "contact_strains_percent": [1.9, 1.1], "area_angstrom2": 35.3, "formula": "B20Ga36O56V32", "electron_barrier_eV": 0.19, "hole_barrier_eV": 3.99, "interface_energy_J_per_m2": 1.22, "rough_electron_barriers_at_the_semiconductors_upper_and_lower_faces_from_the_field_in_its_middle_eV": [0.51, -0.12], "k_mesh": [6, 4, 1], "largest_force_eV_per_angstrom": 0.041, "relaxation_settled": true, "thickest_mixed_layer_angstrom": 0.0, "contact_atoms": 52, "contact_atoms_over_3.6_angstrom_from_the_semiconductors": 32, "structure_from_the_learned_potential": {"lattice_angstrom": [[0.0, 5.808, 0.0], [-6.077, 0.0, 0.0], [1.526, 1.903, 43.048]], "species": ["B", "B", "V", "V", "V", "V", "B", "B", "V", "V", "B", "B", "V", "V", "O", "O", "Ga", "Ga", "O", "O", "O", "O", "O", "O", "Ga", "Ga", "Ga", "Ga", "O", "O", "O", "O", "Ga", "Ga", "Ga", "Ga", "O", "O", "O", "O", "O", "O", "O", "O", "Ga", "Ga", "Ga", "Ga", "O", "O", "O", "O", "Ga", "Ga", "Ga", "Ga", "O", "O", "O", "O", "O", "O", "O", "O", "Ga", "Ga", "Ga", "Ga", "O", "O", "O", "O", "Ga", "Ga", "Ga", "Ga", "O", "O", "O", "O", "O", "O", "O", "O", "Ga", "Ga", "Ga", "Ga", "O", "O", "O", "O", "Ga", "Ga", "Ga", "Ga", "O", "O", "O", "O", "O", "O", "Ga", "Ga", "O", "O", "V", "V", "V", "V", "B", "B", "V", "V", "B", "B", "V", "V", "V", "V", "B", "B", "V", "V", "B", "B", "V", "V", "V", "V", "B", "B", "V", "V", "B", "B", "V", "V", "V", "V", "B", "B", "V", "V"], "cartesian_positions_angstrom": [[-1.523, 0.685, -17.686], [-4.561, 0.685, -17.686], [-0.003, 4.857, -17.307], [-3.042, 4.857, -17.307], [-0.003, 1.964, -16.608], [-3.041, 1.964, -16.608], [-4.561, 3.653, -16.14], [-1.523, 3.653, -16.14], [-1.521, 0.056, -15.27], [-4.56, 0.056, -15.27], [-4.56, 2.264, -15.12], [-1.522, 2.264, -15.12], [-3.042, 3.795, -14.558], [-0.004, 3.795, -14.558], [-0.003, 5.581, -14.003], [-3.041, 5.581, -14.003], [-1.516, 1.761, -13.082], [-4.554, 1.761, -13.082], [-6.074, 2.892, -12.761], [-3.035, 2.892, -12.761], [-1.52, 1.55, -11.154], [-4.559, 1.55, -11.153], [-4.556, 4.26, -10.887], [-1.518, 4.26, -10.888], [0.001, 3.107, -10.816], [-3.037, 3.107, -10.816], [-4.555, 0.067, -10.014], [-1.517, 0.068, -10.014], [0.002, 0.107, -9.006], [-3.036, 0.107, -9.006], [-3.038, 2.85, -8.936], [-6.076, 2.85, -8.936], [-1.519, 2.919, -7.865], [-4.557, 2.919, -7.864], [-3.038, 5.754, -7.043], [0.001, 5.754, -7.043], [-1.518, 4.543, -7.046], [-4.556, 4.543, -7.046], [-4.556, 1.345, -6.896], [-1.518, 1.345, -6.896], [-3.038, 0.147, -5.076], [0.0, 0.147, -5.076], [-3.038, 2.77, -4.931], [0.0, 2.77, -4.931], [-1.519, 1.561, -4.864], [-4.557, 1.561, -4.864], [-3.038, 4.38, -4.054], [0.0, 4.38, -4.054], [-1.519, 4.423, -3.02], [-4.557, 4.423, -3.02], [-1.519, 1.426, -2.931], [-4.557, 1.426, -2.931], [0.0, 1.469, -1.897], [-3.038, 1.469, -1.897], [-1.519, 4.288, -1.087], [-4.557, 4.288, -1.087], [0.0, 3.079, -1.02], [-3.038, 3.079, -1.02], [0.0, 5.69, -0.913], [-3.038, 5.69, -0.913], [-1.519, 4.504, 0.913], [-4.557, 4.504, 0.913], [-1.519, 1.308, 1.02], [-4.557, 1.308, 1.02], [0.0, 0.099, 1.087], [-3.038, 0.099, 1.087], [-1.519, 2.918, 1.897], [-4.557, 2.918, 1.897], [0.0, 2.961, 2.931], [-3.038, 2.961, 2.931], [0.0, 5.772, 3.02], [-3.038, 5.772, 3.02], [-4.557, 0.006, 4.054], [-1.519, 0.006, 4.054], [0.0, 2.826, 4.864], [-3.038, 2.826, 4.864], [-4.557, 1.616, 4.931], [-1.519, 1.616, 4.931], [-4.557, 4.238, 5.068], [-1.519, 4.238, 5.068], [-3.041, 3.042, 6.886], [-0.002, 3.042, 6.886], [-0.004, 5.652, 7.026], [-3.041, 5.652, 7.026], [-1.523, 4.443, 7.041], [-4.561, 4.444, 7.041], [-0.0, 1.466, 7.86], [-3.039, 1.466, 7.859], [-1.52, 1.526, 8.92], [-4.558, 1.526, 8.92], [-1.52, 4.282, 8.996], [-4.559, 4.283, 8.996], [-0.001, 4.33, 10.01], [-3.039, 4.331, 10.009], [-1.519, 1.307, 10.816], [-4.558, 1.308, 10.817], [-6.076, 0.136, 10.888], [-3.038, 0.137, 10.887], [-3.038, 2.806, 11.107], [-0.001, 2.806, 11.108], [-1.518, 1.52, 12.788], [-4.557, 1.52, 12.788], [-3.037, 2.899, 13.07], [0.002, 2.9, 13.071], [-4.555, 4.137, 13.348], [-1.517, 4.137, 13.348], [-4.553, 0.722, 14.441], [-1.514, 0.722, 14.441], [-4.553, 3.954, 15.225], [-1.515, 3.954, 15.225], [-6.073, 5.507, 15.669], [-3.035, 5.507, 15.669], [-3.034, 1.962, 16.063], [-6.073, 1.962, 16.063], [-3.035, 4.197, 16.855], [-6.073, 4.197, 16.855], [-1.516, 0.074, 17.25], [-4.554, 0.074, 17.25], [-1.517, 2.974, 18.004], [-4.555, 2.974, 18.004], [-3.036, 1.324, 18.374], [-6.074, 1.324, 18.374], [-3.035, 4.86, 19.046], [-6.073, 4.86, 19.046], [-3.036, 2.598, 19.65], [-6.074, 2.598, 19.65], [-1.516, 0.934, 20.046], [-4.554, 0.934, 20.046], [-1.516, 3.833, 20.848], [-4.554, 3.833, 20.848], [-3.036, 5.509, 21.24], [-6.074, 5.509, 21.24], [-3.035, 1.96, 21.869], [-6.074, 1.96, 21.869], [-3.035, 4.218, 22.495], [-6.074, 4.218, 22.495], [-1.517, 0.09, 22.889], [-4.555, 0.09, 22.889], [-1.517, 2.985, 23.689], [-4.555, 2.985, 23.689], [-3.036, 1.324, 24.086], [-6.074, 1.324, 24.086], [-3.035, 4.88, 24.688], [-6.073, 4.88, 24.688]]}, "structure_relaxed_in_r2scan": {"lattice_angstrom": [[0.0, 5.808, 0.0], [-6.077, 0.0, 0.0], [1.524, 1.882, 43.024]], "species": ["B", "B", "V", "V", "V", "V", "B", "B", "V", "V", "B", "B", "V", "V", "O", "O", "Ga", "Ga", "O", "O", "O", "O", "O", "O", "Ga", "Ga", "Ga", "Ga", "O", "O", "O", "O", "Ga", "Ga", "Ga", "Ga", "O", "O", "O", "O", "O", "O", "O", "O", "Ga", "Ga", "Ga", "Ga", "O", "O", "O", "O", "Ga", "Ga", "Ga", "Ga", "O", "O", "O", "O", "O", "O", "O", "O", "Ga", "Ga", "Ga", "Ga", "O", "O", "O", "O", "Ga", "Ga", "Ga", "Ga", "O", "O", "O", "O", "O", "O", "O", "O", "Ga", "Ga", "Ga", "Ga", "O", "O", "O", "O", "Ga", "Ga", "Ga", "Ga", "O", "O", "O", "O", "O", "O", "Ga", "Ga", "O", "O", "V", "V", "V", "V", "B", "B", "V", "V", "B", "B", "V", "V", "V", "V", "B", "B", "V", "V", "B", "B", "V", "V", "V", "V", "B", "B", "V", "V", "B", "B", "V", "V", "V", "V", "B", "B", "V", "V"], "cartesian_positions_angstrom": [[-1.52, 0.732, -17.718], [-4.559, 0.732, -17.718], [-0.001, 4.917, -17.331], [-3.04, 4.917, -17.331], [-0.001, 2.008, -16.617], [-3.04, 2.008, -16.617], [-4.559, 3.701, -16.178], [-1.52, 3.701, -16.178], [-1.52, 0.081, -15.299], [-4.559, 0.081, -15.299], [-4.558, 2.334, -15.125], [-1.52, 2.334, -15.125], [-3.039, 3.804, -14.577], [-0.001, 3.804, -14.577], [-0.001, 5.572, -13.986], [-3.04, 5.572, -13.986], [-1.519, 1.73, -13.114], [-4.558, 1.73, -13.114], [-6.077, 2.894, -12.745], [-3.038, 2.894, -12.746], [-1.521, 1.554, -11.104], [-4.56, 1.554, -11.104], [-4.559, 4.245, -10.83], [-1.521, 4.245, -10.83], [-0.002, 3.078, -10.829], [-3.04, 3.078, -10.829], [-4.559, 0.062, -9.998], [-1.521, 0.062, -9.998], [-0.002, 0.102, -8.967], [-3.04, 0.102, -8.967], [-3.039, 2.857, -8.908], [-6.077, 2.857, -8.908], [-1.52, 2.923, -7.866], [-4.558, 2.923, -7.866], [-3.038, 5.749, -7.04], [-0.0, 5.749, -7.04], [-1.519, 4.536, -6.993], [-4.557, 4.536, -6.993], [-4.557, 1.346, -6.866], [-1.519, 1.346, -6.866], [-3.039, 0.155, -5.045], [-0.0, 0.155, -5.045], [-3.038, 2.77, -4.931], [0.0, 2.77, -4.931], [-1.519, 1.561, -4.864], [-4.557, 1.561, -4.864], [-3.038, 4.38, -4.054], [0.0, 4.38, -4.054], [-1.519, 4.423, -3.02], [-4.557, 4.423, -3.02], [-1.519, 1.426, -2.931], [-4.557, 1.426, -2.931], [0.0, 1.469, -1.897], [-3.038, 1.469, -1.897], [-1.519, 4.288, -1.087], [-4.557, 4.288, -1.087], [0.0, 3.079, -1.02], [-3.038, 3.079, -1.02], [0.0, 5.69, -0.913], [-3.038, 5.69, -0.913], [-1.519, 4.504, 0.913], [-4.557, 4.504, 0.913], [-1.519, 1.308, 1.02], [-4.557, 1.308, 1.02], [0.0, 0.099, 1.087], [-3.038, 0.099, 1.087], [-1.519, 2.918, 1.897], [-4.557, 2.918, 1.897], [0.0, 2.961, 2.931], [-3.038, 2.961, 2.931], [0.0, 5.772, 3.02], [-3.038, 5.772, 3.02], [-4.557, 0.006, 4.054], [-1.519, 0.006, 4.054], [0.0, 2.826, 4.864], [-3.038, 2.826, 4.864], [-4.557, 1.616, 4.931], [-1.519, 1.616, 4.931], [-4.557, 4.228, 5.037], [-1.519, 4.228, 5.036], [-3.037, 3.04, 6.861], [0.001, 3.04, 6.862], [0.002, 5.654, 6.981], [-3.038, 5.654, 6.981], [-1.518, 4.443, 7.044], [-4.556, 4.442, 7.044], [0.001, 1.458, 7.861], [-3.037, 1.458, 7.861], [-1.518, 1.518, 8.894], [-4.556, 1.518, 8.894], [-1.518, 4.286, 8.97], [-4.556, 4.285, 8.97], [0.001, 4.325, 10.006], [-3.037, 4.325, 10.006], [-1.518, 1.323, 10.826], [-4.556, 1.322, 10.826], [-6.076, 0.146, 10.831], [-3.036, 0.146, 10.831], [-3.037, 2.795, 11.069], [0.003, 2.795, 11.069], [-1.518, 1.517, 12.762], [-4.556, 1.517, 12.762], [-3.036, 2.905, 13.088], [0.002, 2.905, 13.088], [-4.555, 4.142, 13.293], [-1.517, 4.141, 13.293], [-4.555, 0.75, 14.449], [-1.517, 0.75, 14.448], [-4.555, 4.001, 15.2], [-1.517, 4.002, 15.199], [-6.074, 5.541, 15.655], [-3.036, 5.541, 15.655], [-3.036, 1.975, 16.052], [-6.074, 1.975, 16.052], [-3.036, 4.213, 16.805], [-6.074, 4.213, 16.805], [-1.516, 0.091, 17.231], [-4.555, 0.09, 17.23], [-1.516, 2.999, 17.958], [-4.555, 2.999, 17.958], [-3.036, 1.356, 18.352], [-6.074, 1.356, 18.352], [-3.036, 4.879, 19.008], [-6.074, 4.879, 19.008], [-3.035, 2.628, 19.608], [-6.074, 2.628, 19.608], [-1.516, 0.972, 20.009], [-4.554, 0.972, 20.009], [-1.516, 3.869, 20.814], [-4.554, 3.869, 20.813], [-3.035, 5.539, 21.2], [-6.074, 5.539, 21.2], [-3.035, 1.985, 21.826], [-6.074, 1.985, 21.826], [-3.035, 4.243, 22.446], [-6.074, 4.243, 22.446], [-1.516, 0.102, 22.843], [-4.554, 0.102, 22.843], [-1.516, 2.999, 23.651], [-4.554, 2.999, 23.651], [-3.035, 1.343, 24.053], [-6.073, 1.343, 24.053], [-3.035, 4.901, 24.64], [-6.073, 4.901, 24.64]]}}, {"contact_face": "(100)", "contact_strains_percent": [6.6, -3.4], "area_angstrom2": 35.3, "formula": "B15Ga34O57V29", "electron_barrier_eV": 0.09, "hole_barrier_eV": 4.09, "interface_energy_J_per_m2": -0.85, "rough_electron_barriers_at_the_semiconductors_upper_and_lower_faces_from_the_field_in_its_middle_eV": [-0.28, 0.47], "k_mesh": [6, 4, 1], "largest_force_eV_per_angstrom": 0.044, "relaxation_settled": true, "thickest_mixed_layer_angstrom": 1.3, "contact_atoms": 44, "contact_atoms_over_3.6_angstrom_from_the_semiconductors": 23, "structure_from_the_learned_potential": {"lattice_angstrom": [[0.0, 5.808, 0.0], [-6.077, 0.0, 0.0], [2.877, 2.901, 39.573]], "species": ["V", "V", "B", "B", "V", "V", "B", "V", "V", "V", "V", "O", "O", "O", "O", "O", "O", "O", "O", "Ga", "Ga", "Ga", "Ga", "O", "O", "O", "O", "Ga", "Ga", "Ga", "Ga", "O", "O", "O", "O", "O", "O", "O", "O", "Ga", "Ga", "Ga", "Ga", "O", "O", "O", "O", "Ga", "Ga", "Ga", "Ga", "O", "O", "O", "O", "O", "O", "O", "O", "Ga", "Ga", "Ga", "Ga", "O", "O", "O", "O", "Ga", "Ga", "Ga", "Ga", "O", "O", "O", "O", "O", "O", "O", "O", "Ga", "Ga", "Ga", "Ga", "O", "O", "O", "O", "Ga", "Ga", "Ga", "Ga", "O", "O", "O", "O", "O", "O", "O", "Ga", "O", "Ga", "V", "O", "V", "V", "V", "V", "B", "B", "V", "V", "B", "B", "V", "V", "V", "V", "B", "B", "V", "V", "B", "B", "V", "V", "V", "V", "B", "B", "V", "V", "B", "B", "V", "V"], "cartesian_positions_angstrom": [[-2.126, 1.503, -15.882], [-2.126, 4.369, -15.881], [-3.905, 2.937, -15.502], [-3.917, 0.033, -15.456], [-0.109, 2.937, -14.787], [-0.181, 0.033, -14.751], [-2.531, 0.033, -14.349], [-4.035, 4.311, -13.852], [-4.032, 1.566, -13.849], [-1.46, 1.478, -13.088], [-1.46, 4.396, -13.087], [-2.952, 0.032, -12.877], [-0.17, 2.937, -12.82], [-2.948, 2.94, -12.812], [-0.214, 0.03, -12.773], [-1.522, 1.631, -11.003], [-4.554, 1.639, -11.013], [-1.521, 4.239, -10.988], [-4.555, 4.229, -10.983], [-6.016, 2.932, -10.788], [-3.087, 2.934, -10.781], [-4.562, 0.037, -10.083], [-1.516, 0.035, -10.006], [-3.051, 0.058, -9.019], [-6.065, 0.058, -9.013], [-0.003, 2.908, -8.889], [-3.032, 2.907, -8.883], [-4.556, 2.935, -7.836], [-1.516, 2.935, -7.829], [-3.042, 5.756, -7.049], [-6.072, 5.755, -7.045], [-4.557, 4.547, -6.988], [-1.518, 4.555, -6.999], [-4.557, 1.345, -6.891], [-1.518, 1.344, -6.892], [-3.037, 0.153, -5.067], [0.0, 0.153, -5.066], [-3.038, 2.77, -4.931], [0.0, 2.77, -4.931], [-1.519, 1.561, -4.864], [-4.557, 1.561, -4.864], [-3.038, 4.38, -4.054], [0.0, 4.38, -4.054], [-1.519, 4.423, -3.02], [-4.557, 4.423, -3.02], [-1.519, 1.426, -2.931], [-4.557, 1.426, -2.931], [0.0, 1.469, -1.897], [-3.038, 1.469, -1.897], [-1.519, 4.288, -1.087], [-4.557, 4.288, -1.087], [0.0, 3.079, -1.02], [-3.038, 3.079, -1.02], [0.0, 5.69, -0.913], [-3.038, 5.69, -0.913], [-1.519, 4.504, 0.913], [-4.557, 4.504, 0.913], [-1.519, 1.308, 1.02], [-4.557, 1.308, 1.02], [0.0, 0.099, 1.087], [-3.038, 0.099, 1.087], [-1.519, 2.918, 1.897], [-4.557, 2.918, 1.897], [0.0, 2.961, 2.931], [-3.038, 2.961, 2.931], [0.0, 5.772, 3.02], [-3.038, 5.772, 3.02], [-4.557, 0.006, 4.054], [-1.519, 0.006, 4.054], [0.0, 2.826, 4.864], [-3.038, 2.826, 4.864], [-4.557, 1.616, 4.931], [-1.519, 1.616, 4.931], [-4.555, 4.237, 5.081], [-1.521, 4.237, 5.079], [-0.005, 3.04, 6.9], [-3.033, 3.046, 6.908], [-0.005, 5.645, 7.024], [-3.035, 5.635, 7.062], [-4.565, 4.438, 7.046], [-1.514, 4.434, 7.05], [-6.074, 1.456, 7.848], [-3.036, 1.464, 7.852], [-4.557, 1.507, 8.906], [-1.514, 1.507, 8.925], [-4.584, 4.291, 9.016], [-1.499, 4.304, 9.045], [-3.05, 4.326, 9.995], [-6.071, 4.355, 10.091], [-1.494, 1.336, 10.799], [-4.569, 1.388, 10.8], [-6.046, 0.19, 10.914], [-3.06, 2.728, 10.972], [-3.102, 0.103, 10.994], [-6.014, 2.806, 11.196], [-1.73, 4.441, 12.697], [-1.722, 1.398, 12.714], [-4.342, 1.571, 12.988], [-2.916, 2.945, 12.946], [-4.328, 4.28, 13.071], [-5.778, 2.996, 13.151], [-3.005, 5.79, 13.18], [-5.895, 0.036, 14.463], [-1.325, 4.463, 14.603], [-1.301, 1.411, 14.617], [-4.385, 1.41, 15.117], [-4.363, 4.447, 15.133], [-2.654, 2.929, 15.539], [-2.707, 0.036, 15.542], [-0.27, 2.932, 16.163], [-0.282, 5.838, 16.332], [-4.013, 2.929, 16.76], [-3.999, 0.035, 16.834], [-2.289, 4.382, 17.242], [-2.287, 1.486, 17.242], [-5.305, 4.379, 18.016], [-5.305, 1.488, 18.018], [-0.985, 5.838, 18.453], [-0.968, 2.935, 18.412], [-3.353, 5.837, 19.06], [-3.35, 2.933, 19.049], [-5.726, 5.838, 19.69], [-5.736, 2.935, 19.688], [-1.392, 4.382, 20.097], [-1.391, 1.486, 20.097], [-4.425, 4.384, 20.867], [-4.426, 1.483, 20.867], [-2.696, 5.839, 21.273], [-2.701, 2.935, 21.274], [-0.312, 5.837, 21.898], [-0.307, 2.933, 21.909], [-4.011, 5.838, 22.549], [-4.019, 2.934, 22.554], [-2.296, 4.383, 22.94], [-2.297, 1.484, 22.94]]}, "structure_relaxed_in_r2scan": {"lattice_angstrom": [[0.0, 5.808, 0.0], [-6.077, 0.0, 0.0], [2.894, 2.896, 39.568]], "species": ["V", "V", "B", "B", "V", "V", "B", "V", "V", "V", "V", "O", "O", "O", "O", "O", "O", "O", "O", "Ga", "Ga", "Ga", "Ga", "O", "O", "O", "O", "Ga", "Ga", "Ga", "Ga", "O", "O", "O", "O", "O", "O", "O", "O", "Ga", "Ga", "Ga", "Ga", "O", "O", "O", "O", "Ga", "Ga", "Ga", "Ga", "O", "O", "O", "O", "O", "O", "O", "O", "Ga", "Ga", "Ga", "Ga", "O", "O", "O", "O", "Ga", "Ga", "Ga", "Ga", "O", "O", "O", "O", "O", "O", "O", "O", "Ga", "Ga", "Ga", "Ga", "O", "O", "O", "O", "Ga", "Ga", "Ga", "Ga", "O", "O", "O", "O", "O", "O", "O", "Ga", "O", "Ga", "V", "O", "V", "V", "V", "V", "B", "B", "V", "V", "B", "B", "V", "V", "V", "V", "B", "B", "V", "V", "B", "B", "V", "V", "V", "V", "B", "B", "V", "V", "B", "B", "V", "V"], "cartesian_positions_angstrom": [[-2.174, 1.505, -15.907], [-2.174, 4.372, -15.906], [-3.926, 2.939, -15.54], [-3.944, 0.036, -15.478], [-0.137, 2.939, -14.812], [-0.225, 0.035, -14.799], [-2.559, 0.035, -14.364], [-4.041, 4.28, -13.897], [-4.041, 1.598, -13.894], [-1.476, 1.517, -13.113], [-1.476, 4.362, -13.112], [-2.957, 0.034, -12.913], [-0.157, 2.942, -12.807], [-2.957, 2.942, -12.79], [-0.24, 0.034, -12.822], [-1.524, 1.638, -10.968], [-4.551, 1.647, -10.936], [-1.524, 4.237, -10.956], [-4.552, 4.225, -10.912], [-6.02, 2.935, -10.796], [-3.083, 2.935, -10.767], [-4.562, 0.038, -10.048], [-1.516, 0.037, -10.011], [-3.039, 0.052, -8.982], [-6.076, 0.054, -8.978], [-0.005, 2.915, -8.864], [-3.026, 2.914, -8.848], [-4.558, 2.94, -7.836], [-1.512, 2.941, -7.818], [-3.038, 5.752, -7.045], [-6.073, 5.753, -7.041], [-4.556, 4.546, -6.952], [-1.516, 4.55, -6.946], [-4.557, 1.344, -6.868], [-1.516, 1.343, -6.863], [-3.039, 0.164, -5.029], [0.003, 0.164, -5.028], [-3.038, 2.77, -4.931], [0.0, 2.77, -4.931], [-1.519, 1.561, -4.864], [-4.557, 1.561, -4.864], [-3.038, 4.38, -4.054], [0.0, 4.38, -4.054], [-1.519, 4.423, -3.02], [-4.557, 4.423, -3.02], [-1.519, 1.426, -2.931], [-4.557, 1.426, -2.931], [0.0, 1.469, -1.897], [-3.038, 1.469, -1.897], [-1.519, 4.288, -1.087], [-4.557, 4.288, -1.087], [0.0, 3.079, -1.02], [-3.038, 3.079, -1.02], [0.0, 5.69, -0.913], [-3.038, 5.69, -0.913], [-1.519, 4.504, 0.913], [-4.557, 4.504, 0.913], [-1.519, 1.308, 1.02], [-4.557, 1.308, 1.02], [0.0, 0.099, 1.087], [-3.038, 0.099, 1.087], [-1.519, 2.918, 1.897], [-4.557, 2.918, 1.897], [0.0, 2.961, 2.931], [-3.038, 2.961, 2.931], [0.0, 5.772, 3.02], [-3.038, 5.772, 3.02], [-4.557, 0.006, 4.054], [-1.519, 0.006, 4.054], [0.0, 2.826, 4.864], [-3.038, 2.826, 4.864], [-4.557, 1.616, 4.931], [-1.519, 1.616, 4.931], [-4.555, 4.227, 5.045], [-1.519, 4.227, 5.043], [-0.002, 3.038, 6.868], [-3.033, 3.045, 6.874], [0.0, 5.648, 6.966], [-3.033, 5.642, 6.998], [-4.561, 4.439, 7.046], [-1.511, 4.437, 7.049], [-6.068, 1.447, 7.841], [-3.038, 1.458, 7.844], [-4.554, 1.502, 8.875], [-1.513, 1.497, 8.879], [-4.578, 4.297, 8.978], [-1.497, 4.313, 9.002], [-3.045, 4.329, 9.985], [-6.068, 4.348, 10.073], [-1.491, 1.359, 10.782], [-4.565, 1.406, 10.816], [-6.049, 0.198, 10.837], [-3.04, 2.732, 10.922], [-3.103, 0.116, 10.922], [-6.013, 2.792, 11.13], [-1.75, 4.46, 12.654], [-1.726, 1.362, 12.669], [-4.331, 1.556, 12.915], [-2.891, 2.935, 12.974], [-4.312, 4.261, 13.051], [-5.762, 2.984, 13.201], [-3.013, 5.786, 13.159], [-5.9, 0.031, 14.426], [-1.302, 4.474, 14.555], [-1.292, 1.398, 14.58], [-4.409, 1.403, 15.115], [-4.379, 4.444, 15.13], [-2.671, 2.927, 15.497], [-2.713, 0.027, 15.527], [-0.284, 2.932, 16.164], [-0.304, 5.839, 16.317], [-4.026, 2.927, 16.726], [-4.008, 0.031, 16.808], [-2.32, 4.371, 17.219], [-2.324, 1.491, 17.218], [-5.319, 4.381, 17.985], [-5.32, 1.482, 17.985], [-1.004, 5.836, 18.436], [-0.981, 2.932, 18.389], [-3.374, 5.836, 19.041], [-3.37, 2.932, 19.024], [-5.74, 5.835, 19.667], [-5.748, 2.932, 19.664], [-1.393, 4.378, 20.066], [-1.393, 1.486, 20.066], [-4.43, 4.381, 20.846], [-4.43, 1.482, 20.847], [-2.701, 5.836, 21.243], [-2.7, 2.932, 21.234], [-0.324, 5.836, 21.871], [-0.324, 2.932, 21.881], [-4.013, 5.836, 22.532], [-4.02, 2.932, 22.523], [-2.308, 4.379, 22.914], [-2.307, 1.485, 22.914]]}}], "notes_on_the_results": {"notes": ["in cell 2 one or more of the contact's atoms have at least four O neighbours, as in their oxide, which the mixed layer's thickness can miss; the barrier is that of this reacted interface", "in cell 2 the two interfaces together hold much more O than the semiconductor's formula gives, as the search could add and remove atoms; a real contact with less O to draw on could have another barrier", "at electron barriers under 0.31 eV the Fermi level is inside r²SCAN's own conduction band, whose electrons may hold the barrier up", "a negative interface energy may mean that the two crystals gain by reacting, or may come from where a free chemical potential was put in its range. The barrier is that of the arrangements found, and another search could give a different one", "the search could add or remove atoms at the chemical potentials given, as if from a reservoir, and the interface energy includes what that gained; had the two crystals been their only source, with pure elements left over, the same cells would give 2.40 J/m², or less if those elements reacted in turn", "the valence edge is the highest level on the k-mesh, without spin–orbit coupling, so the gap and the hole barrier may be a little over this method's converged values"]}, "run_times": ["structure search with the learned potential PET-MAD, 2 runs (135 to 144 atoms): 921 to 988 s each on 16 vCPUs (AMD EPYC).", "r²SCAN relaxation, 2 runs (135 to 144 atoms): 120 to 338 s each on 16 vCPUs (AMD EPYC).", "r²SCAN single point (144 atoms): 478 s on 16 vCPUs (AMD EPYC).", "r²SCAN single point (135 atoms): 123 s on 16 vCPUs (AMD EPYC)."]}